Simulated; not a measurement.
{"formula": "Mn3O4", "space_group": "I4_1/amd", "property": "relaxed structure and ground state", "method": {"name": "r²SCAN", "program": "dft", "in_general": "The crystal is relaxed with density functional theory in a plane-wave PAW code, using r²SCAN, a meta-GGA functional, with spin. DFT starts from a learned potential's guess (PET-MAD or PET-OMat) where that lies near the starting structure, and from the starting structure too where the guess goes far. A few collinear magnetic orders are tried wherever a moment survives, and the relaxation keeps the starting symmetry unless such an order lowers it. All this is at 0 K, for perfectly ordered crystals, without zero-point energy, spin–orbit coupling, a Hubbard U or long-range dispersion forces."}, "values": {"volume_Å3_per_atom": 11.12, "density_g_per_cm3": 4.88, "formation_energy_eV_per_atom": -2.083, "cohesive_energy_eV_per_atom": 5.09, "band_gap_eV": 1.17, "least_direct_gap_eV": 1.18, "magnetic_order": "antiferromagnetic", "net_spin_moment_μB_per_formula_unit": 0.0, "largest_atomic_spin_moment_μB": 3.91}, "structure": {"origin_choice": 2, "cell": {"a": 5.745, "c": 9.432}, "sites": [["Mn", "4a", 0, 0.75, 0.125], ["Mn", "8d", 0, 0, 0.5], ["O", "16h", 0, 0.0269, 0.2569]], "relaxed_in": "r²SCAN", "starting_structure": "a measured one from the Crystallography Open Database", "before_relaxation": {"space_group": "I4_1/amd", "origin_choice": 2, "cell": {"a": 5.769, "c": 9.46}, "sites": [["Mn", "4a", 0, 0.75, 0.125], ["Mn", "8d", 0, 0, 0.5], ["O", "16h", 0, 0.0277, 0.2592]]}}, "measured": ["Measured at 295 K: a = 5.769 Å and c = 9.460 Å (Baron et al., American Mineralogist 83, 786, 1998; COD 9001963). The relaxed volume is 1.1% smaller. In the measured cell, the relaxed fractional coordinates put every atom within 0.03 Å of its measured place."], "notes_on_the_results": {"notes": ["Relaxed Mn₃O₄: space group I4_1/amd, 14 atoms in the primitive cell, 11.12 Å³ per atom, 4.88 g/cm³", "Neighbours: Mn1 has 4 O at 2.02 Å [MnO₄ tetrahedron, angles 104 to 112°]. Mn2 has 6 O (4 at 1.93 and 2 at 2.30 Å) [MnO₆ octahedron, uneven bonds, angles 83 to 97°]. O has 4 Mn (2 at 1.93, 1 at 2.02 and 1 at 2.30 Å). The shortest Mn–Mn distance is 2.87 Å.", "Formation energy: −2.083 eV per atom, from antiferromagnetic δ-Mn (space group Im-3m, lower in r²SCAN than its usual form) and O₂ molecules.", "Cohesive energy: 5.09 eV per atom, from free atoms. The elements' own are Mn 3.23, O 2.84.", "Magnetism: antiferromagnetic, with no net moment. Spins are opposed in all of the Mn2–Mn2 pairs at 2.87 Å and in half at 3.11 Å. The spins form (110) layers 1.0 Å apart, two up and two down. The moments within atomic spheres, whose radii are about 0.4 of each atom's shortest bond and so grow with it, are Mn1 ±3.91; Mn2 ±3.24; O ±0.06 and ±0.03 μB.", "This is the lowest state found from 14 collinear starts. On the structure relaxed from parallel spins, rougher runs with fewer k-points give the states these energies in meV per Mn, by the share of pairs that are opposed: this order (all of Mn2–Mn2 at 2.89 Å, half of Mn1–Mn2 at 3.44 Å and all of Mn1–Mn1 at 3.74 Å), −78; all of Mn2–Mn2 at 2.89 Å, half of Mn1–Mn2 at 3.44 Å and half of Mn1–Mn1 at 3.74 Å, −74; all of Mn2–Mn2 at 2.89 Å, half of Mn1–Mn2 at 3.44 Å and none of Mn1–Mn1 at 3.74 Å, −72; parallel, 0. With each relaxed and with the full k-points, this state lies 84 meV per Mn below parallel spins. The list leaves out further states, from −70 up.", "This order strains the crystal by up to 0.5% and shifts atoms by up to 0.03 Å, which is averaged out in the structure above.", "Band gap (r²SCAN): 1.17 eV, indirect, from a point near k = (0.38, 0.38, 0.57) to a point near k = (0.5, 0.5, 0.38). At their nearest, the two edges' k-points lie 0.19 Å⁻¹ apart. The least direct gap is 1.18 eV, at a point near k = (0.5, 0.5, 0.35). Here k is in the reciprocal axes of the conventional cell."]}, "run_times": {"this_calculation": ["r²SCAN single point, 18 runs (spin-polarised): from 14 s (14 atoms, 75 k-points, light settings) to 75 s (14 atoms, 256 k-points) on 4 vCPUs (Intel Xeon), summing to 14 min.", "r²SCAN single point, 4 runs (spin-polarised): from 11 s (28 atoms, 36 k-points, light settings) to 95 s (28 atoms, 128 k-points) on 16 vCPUs, summing to 2.8 min.", "r²SCAN relaxation, 4 runs (spin-polarised): from 50 s (14 atoms, 5×5×5 k-mesh, 6 steps) to 7.6 min (28 atoms, 36 k-points, 9 steps) on 16 vCPUs (Intel Xeon), summing to 11 min.", "r²SCAN single point with band energies, 3 runs (14 atoms, 256 k-points, spin-polarised): from 41 s (bands at 137 k-points) to 2.2 min (bands at 55 k-points) on 16 vCPUs, summing to 4.7 min.", "Together these used 5.8 vCPU-hours."]}}